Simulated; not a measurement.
{"formula": "La2MnPt3Sb4", "space_group": "P-4m2", "property": "magnetic moments under pressure", "method": {"name": "r²SCAN, from cells of slightly less and more volume with the shape and atoms relaxed, at 0 K", "program": "dft", "known_error": "In our tests of r²SCAN on three strongly magnetic metals, the net moment's fall with pressure was within 12% of the measured one in two of them, but three times too small in YFe₂, and in 29 crystals whose d ln m/d ln V was 1 or more, another meta-GGA found no magnetic order in half, and typically differed by a factor of two in the rest."}, "notes": ["The values leave out spin–orbit coupling.", "The remaining notes are on the crystal's structure and ground state.", "r²SCAN can give a metal moments that are too large, or that the real one lacks, and can choose the wrong order."], "caution": "Some of these results are doubtful; see the notes after them.", "values": {"log_moment_slope_with_log_volume": 0.46, "hydrostatic_bulk_modulus_GPa": 103}, "structure": {"cell": {"a": 4.624, "c": 10.834}, "sites": [["La", "2g", 0, 0.5, 0.2468], ["Mn", "1a", 0, 0, 0], ["Pt", "1b", 0.5, 0.5, 0], ["Pt", "2g", 0, 0.5, 0.6257], ["Sb", "1c", 0.5, 0.5, 0.5], ["Sb", "1d", 0, 0, 0.5], ["Sb", "2g", 0, 0.5, 0.8679]], "relaxed_in": "r²SCAN", "starting_structure": "a calculated one from the Alexandria database"}, "ground_state": {"method": "r²SCAN", "program": "dft", "energy_above_hull_meV_per_atom": 119, "magnetic_order": "antiferromagnetic"}, "notes_on_the_results": {"notes": ["With 2% less and more volume (steps of 0.02 in ln V), and the shape and atoms relaxed, in the same magnetic order, the pressure changes by +2.17 and −1.97 GPa, which is a bulk modulus of 103 GPa. Each 1% of volume changes a by 0.40% and c by 0.21%.", "The integral of the spin density's size, which is 0.45 μB per atom, changes by −0.95% when squeezed and by +0.90% when stretched, so d ln m/d ln V is 0.46.", "Its elastic constants didn't settle whether the structure is mechanically stable, and these results are for it with its symmetry kept."]}, "run_times": {"this_property": ["r²SCAN relaxation in a fixed cell, 7 runs (20 atoms, 243 k-points, spin-polarised): from 95 s (3 steps) to 5.6 min (4 steps) on 16 vCPUs (Intel Xeon), summing to 22 min."]}}